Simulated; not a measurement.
{"property": "XPS core-level shifts at a defect", "host": "wurtzite ZnO", "formula": "ZnO", "space_group": "P6_3mc", "defect": "F on a site of O next to Li on a site of Zn", "symbol": "F_O–Li_Zn(0)", "charge": 0, "series": ["Core-level shifts of F in wurtzite ZnO", "Core-level shifts of Li in wurtzite ZnO", "Core-level shifts of the host's atoms around a guest on a site of O next to Li on a site of Zn in wurtzite ZnO"], "method": "Every value is calculated by DFT, and not measured, in the plane-wave PAW program VASP 6.6.1. The cell has 140 sites, on a lattice from r²SCAN in our DFT code, with one mean-value k-point, a cutoff of 410 eV, a finer grid for the density than usual and the PAW files F, Li_GW, O and Zn. The start is the lowest state of this charge in an earlier search of many sites, shapes and spins, in r²SCAN and HSE06. Its relaxation is in the meta-GGA r²SCAN, as a closed shell. That state's bonds, charges and core levels are used to choose at most three atoms, within 5.5 Å of the defect. On that structure, r²SCAN, the screened hybrid HSE06 and the GGA PBEsol give each one's binding energy as the difference of two total energies (ΔSCF), without and with a whole core hole. Its electron leaves the cell, the valence electrons relax, and the atoms and the other core electrons are held. The hole has no spin, and there is no spin–orbit coupling. Such an energy holds a constant of the PAW file, so only its shift is given, from a reference in the same supercell. Our own code aligns each cell with the perfect one by its far atoms' core levels, and takes out the potential of a charged defect's images, as Kumagai and Oba's point charges (Phys. Rev. B 89, 195205) in the crystal's calculated static permittivity. Bader charges are from critic2, with the smooth valence density summed in the whole density's basins, so they can differ from all-electron ones. The warm-ups start from neutral atoms' density, which in a charged cell draws a harmless warning from VASP's mixer (BRMIX).", "definitions": "A positive shift is to a higher binding energy. It's that between two peaks of one sample, with one Fermi level, in the limit of few defects. A defect that moves the Fermi level also moves all the peaks together, which isn't counted. A charged defect's own potential is counted, with no screening by free carriers or by a nearby defect of the other sign. The initial-state part is from the Kohn–Sham core level in the ground state, and the screening part is the rest, which is negative where the electrons screen the hole better than at the reference. The final state is the one that an SCF with a closed shell reached, and there are no satellites, widths or intensities. Few atoms lie beside a dilute defect, so a shift doesn't show that its peak could be seen. A small v is a vacancy.", "lab_check": "This method missed its lab check, whose mark was a mean miss of 25%. On 36 shifts of a host's atom with one or two known bonds changed, r²SCAN's mean miss was 0.63 eV, or 56% of the measured shifts' mean size (59% in HSE06 and 52% in PBEsol). Of the 34 that were measured at 0.3 eV or more, it gave 33 the right sign and 1 almost no shift, but it gave the smaller shift of Si–H in silicon the wrong sign. All are lines of O, C, Si, Ge or As, so no metal's line was checked, and none was measured at a lone defect in a bulk crystal. They are of the same bond at a surface, at an interface or in a film, where its strain, screening and charge differ. Our shift was too large in 13 of the 14 where our defect was charged (mostly O–H), and too small in 15 of the 22 where it was neutral. On 6 shifts between two forms of a guest, mostly in heavily doped or implanted samples, r²SCAN's mean miss was 2.55 eV (89%), with every sign right. Most of that miss is from two shifts in SiO₂ between forms of opposite charge, which it made about 2.5 times too large.", "known_error": "In our tests in r²SCAN, a cell about twice as large moved 35 shifts at 16 charged defects by a mean 0.02 eV (1.5% of their mean size) and at most 0.08, and 12 shifts at 6 neutral ones by a mean 0.04 eV (6%) and at most 0.15, at a deep defect in silicon. A cutoff of 600 eV with harder PAW files for the light elements moved 20 shifts by a mean 0.01 eV (0.7%). Like atoms' core levels in the perfect cells differ by up to 0.04 eV, and mostly by under 0.01, so a shift of under 0.1 eV means little. Searching 61 defects again, with three times the random moves, found a lower state at 7 of their 183 stable charges (4%).", "lines": [{"line": "F 1s", "atom": "F1", "which": "the defect's own F", "neighbours_in_r²SCAN": "3 Zn at 2.11 to 2.14 Å and 1 Li at 2.12 Å", "Bader_charge_in_r²SCAN_e": -0.81, "against": "the line of F_O(+1) in the same crystal", "shift_eV": {"r²SCAN": -0.5, "HSE06": -0.54, "PBEsol": -0.47}, "agreement_between_methods": "The three methods agree on the sign. They span 0.07 eV, or 14% of their mean size.", "parts_in_r²SCAN_eV": {"initial_state": -0.7, "screening": 0.2}, "alignment_and_images_included_in_r²SCAN_eV": -0.42, "reference_sites_in_r²SCAN": [{"neighbours": "4 Zn at 2.16 to 2.20 Å", "Bader_charge_e": -0.8}]}, {"line": "Li 1s", "atom": "Li2", "which": "the defect's own Li", "neighbours_in_r²SCAN": "3 O at 1.92 to 1.93 Å and 1 F at 2.12 Å", "Bader_charge_in_r²SCAN_e": 0.86, "against": "the line of Li_Zn(-1) in the same crystal", "shift_eV": {"r²SCAN": 0.9, "HSE06": 0.95, "PBEsol": 0.86}, "agreement_between_methods": "The three methods agree on the sign. They span 0.09 eV, or 10% of their mean size.", "parts_in_r²SCAN_eV": {"initial_state": 0.81, "screening": 0.09}, "alignment_and_images_included_in_r²SCAN_eV": 0.37, "reference_sites_in_r²SCAN": [{"neighbours": "4 O at 1.97 to 1.98 Å", "Bader_charge_e": 0.86}]}, {"line": "O 1s", "atom": "O4", "which": "the O whose bonds the defect changes most, or one of several such, which is on or near a site of its own, 1.9 Å from the nearest part of the defect", "neighbours_in_r²SCAN": "1 Li at 1.93 Å and 3 Zn at 1.93 to 1.94 Å", "Bader_charge_in_r²SCAN_e": -1.3, "against": "the line of O in the perfect crystal", "shift_eV": {"r²SCAN": -0.57, "HSE06": -0.59, "PBEsol": -0.55}, "agreement_between_methods": "The three methods agree on the sign. They span 0.04 eV, or 7% of their mean size.", "parts_in_r²SCAN_eV": {"initial_state": -0.69, "screening": 0.12}, "alignment_and_images_included_in_r²SCAN_eV": -0.05, "reference_sites_in_r²SCAN": [{"neighbours": "4 Zn at 1.97 to 1.98 Å", "Bader_charge_e": -1.27}]}], "structure_in_r²SCAN": {"shape": "One F lies on a 4-fold site of O, with 3 Zn at 2.11 to 2.14 Å and 1 Li at 2.12 Å. One Li lies on a 4-fold site of Zn, with 3 O at 1.92 to 1.93 Å and 1 F at 2.12 Å. Those two atoms are 2.12 Å apart.", "largest_force_eV_per_Å": 0.02, "triplet_above_the_closed_shell_at_this_structure_and_k_point_eV": 2.06, "nearest_and_most_shifted_atoms": {"columns": "atom, x, y and z (Å from the defect's middle), Bader charge (e), and initial-state shift (eV; F 1s, Li 1s, O 1s and Zn 2p) from its own site in the perfect crystal, or for one of the defect's own atoms from its reference", "rows": ["F1 0.000 1.004 -0.338 -0.81 -0.70", "Li2 0.001 -1.004 0.338 +0.86 +0.81", "O3 1.612 -1.823 -0.321 -1.30 -0.68", "O4 -1.612 -1.823 -0.320 -1.30 -0.69", "O5 0.000 -0.895 2.263 -1.30 -0.67", "Zn6 1.751 1.966 0.351 +1.29 +0.50", "Zn7 -1.752 1.967 0.352 +1.29 +0.50", "Zn8 0.001 0.948 -2.477 +1.28 +0.49", "Zn9 1.589 -1.817 2.871 +1.27 -0.19", "Zn10 -1.592 -1.819 2.868 +1.27 -0.19", "Zn11 1.608 -3.660 0.292 +1.27 -0.18", "Zn12 -1.605 -3.661 0.293 +1.27 -0.18", "Zn13 -1.614 -1.843 -2.254 +1.27 -0.15", "Zn14 1.613 -1.846 -2.255 +1.27 -0.15", "O15 -1.622 1.905 -2.915 -1.27 +0.18", "O16 1.625 1.903 -2.914 -1.27 +0.18"]}, "references": {"F_O(+1)": "One F lies on a 4-fold site of O, with 4 Zn at 2.16 to 2.20 Å.", "Li_Zn(-1)": "One Li lies on a 4-fold site of Zn, with 4 O at 1.97 to 1.98 Å."}, "primitive_cell_Å": ["3.2354 0.0000 0.0000", "-1.6177 2.8020 0.0000", "0.0000 0.0000 5.2115"], "supercell_matrix": [[2, 4, -1], [1, -3, -1], [-4, -3, -1]], "nearest_image_Å": 12.4}, "run_times": ["r²SCAN relaxation in VASP, with core levels and a triplet's single point, 3 runs (140 atoms): 726 to 905 s each on 16 vCPUs (AMD EPYC, Intel Xeon).", "r²SCAN relaxation of the perfect cell in VASP, with core levels (140 atoms): 606 s on 16 vCPUs (AMD EPYC).", "r²SCAN single point in VASP, and its Bader charges in critic2, 4 runs (140 atoms): 334 to 525 s each on 16 vCPUs (AMD EPYC).", "r²SCAN single points without a core hole and with each, in VASP, from a semilocal warm-up, 4 runs (140 atoms): 457 to 1,183 s each on 16 vCPUs (AMD EPYC, Intel Xeon).", "HSE06 single point without a core hole, in VASP, from a semilocal warm-up, 4 runs (140 atoms): 999 to 1,755 s each on 16 vCPUs (AMD EPYC, Intel Xeon).", "HSE06 single point with a core hole, in VASP, from a semilocal warm-up, 6 runs (140 atoms): 1,111 to 1,996 s each on 16 vCPUs (AMD EPYC).", "PBEsol single points without a core hole and with each, in VASP, from a semilocal warm-up, 4 runs (140 atoms): 322 to 849 s each on 16 vCPUs (AMD EPYC).", "PBEsol single point without a core hole, in VASP, from a semilocal warm-up (140 atoms): 241 s on 16 vCPUs (AMD EPYC)."]}